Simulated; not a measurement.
{"formula": "AgAlSe2", "space_group": "I-42d", "property": "doping limits", "method": {"name": "r²SCAN supercells of the charged native defects, at one k-point, corrected for their size, and set against HSE06's band edges", "program": "VASP 6.6.1, with our DFT code for the band edges and the permittivity, and pydefect 0.10.1 for the correction", "known_error": "Where two crystals' limits differed by 0.75 eV or more, the one with the lower value had reached the higher measured carrier density in 26 of 26 p-type pairs, mostly against three oxides, and 36 of 47 n-type ones, and in wide gaps the limits can be too hopeful by 0.7 eV or more."}, "notes": ["A limit is the Fermi level at which the first of these native defects costs nothing, and says nothing of whether a dopant dissolves or is shallow.", "The remaining notes are on the crystal's structure and ground state.", "r²SCAN puts Cu's and Ag's filled d levels too high, so such a compound's gap is typically 0.6 to 1.1 eV too narrow, and can close."], "structure": {"cell": {"a": 6.001, "c": 10.935}, "sites": [["Ag", "4a", 0, 0, 0], ["Al", "4b", 0, 0, 0.5], ["Se", "8d", 0.2875, 0.25, 0.125]], "relaxed_in": "r²SCAN", "starting_structure": "a measured one from the Crystallography Open Database"}, "values": {"host_band_gap_eV": 2.31, "p_type_limit_above_valence_band_eV": -0.17, "n_type_limit_below_conduction_band_eV": 0.8, "growth_for_these_limits": "the best for each doping"}, "ground_state": {"method": "r²SCAN", "program": "our DFT code", "energy_above_hull_meV_per_atom": 0, "magnetic_order": "none"}, "notes_on_the_results": {"notes": ["The limits are from vacancies of Ag, Al and Se; interstitial Ag, Al and Se; the antisites Se on Ag, Se on Al, Ag on Se, Al on Se, Al on Ag and Ag on Al. Net charges are in brackets, with any spin. With its electrons paired, each is taken at its usual charges, or, if it has none, at growing charges of both signs, up to one that is too great for it, and beyond 4 only as far as its ions' full charges lead. Unpaired electrons are tried where one of those states has a level for them. A listed state needn't be the defect's stable one anywhere in the gap, and at a high charge may include carriers that the host traps beside it. The supercell has 48 atoms, and its images lie 11.0 Å apart. There, at one k-point, VASP relaxed 52 defect structures with PBEsol, and then, with r²SCAN, each defect's best at each charge that it held. A relaxation stops, often at its first step in the second functional, once it is predicted to gain under 4 meV more in the first or 8 meV in the second, and that gain is counted. One that runs out of steps may have up to 50 meV left. The size correction (after Kumagai and Oba) uses a static permittivity of 8.2 to 8.6 by axis.", "Aligned by the mean electrostatic potential, HSE06's valence-band top lies 0.42 eV below r²SCAN's, and its conduction-band bottom 0.12 eV above r²SCAN's, whose gap is 1.76 eV with the supercell's settings. The chemical potentials are bounded by the crystal's competing phases, calculated in our DFT code with r²SCAN at 0 K. Any lower form of its own formula is ignored.", "p-type limit: −0.17 eV, counted from the valence-band top into the gap, and so inside the band. Only with the Fermi level there would Al on Ag (2+) and interstitial Ag (+) cost nothing. By HSE06's edges that is too near the edge to tell whether p-type doping is hindered. This is in the growth that favours p-type doping most, with chemical potentials, counted from the elements at 0 K, of −0.19 eV for Ag, −2.70 eV for Al and −0.04 eV for Se, in equilibrium with solid Ag₉AlSe₆ from the Materials Project and solid AgSe₂ (structure by analogy).", "In that growth, with the Fermi level at the valence-band top, the formation energies, in the order in which the donors would pin it, are 0.34 eV for Al on Ag (2+), 0.17 eV for interstitial Ag (+), 1.77 eV for interstitial Al (3+), 1.36 eV for the Se vacancy (2+), 2.28 eV for Ag on Se (3+), 0.96 eV for Se on Al (+), 1.03 eV for Se on Ag (+), 2.71 eV for interstitial Al (2+, spin 1/2), 4.58 eV for Al on Se (3+), 3.38 eV for Ag on Se (2+, spin 1/2), 2.10 eV for Al on Ag (+, spin 1/2), 2.27 eV for Ag on Se (+), 5.42 eV for Al on Se (2+, spin 1/2), 3.07 eV for the Se vacancy (+, spin 1/2) and 5.54 eV for Al on Se (+). For Al on Se (5+) there is only a rough estimate from PBEsol, by which it would pin the Fermi level later. Al on Ag (2+) has 4 Se at 2.45 Å, where Ag had 4 Se at 2.66 Å.", "n-type limit: 0.80 eV, counted from the conduction-band bottom into the gap. With the Fermi level there, the Ag vacancy (−) costs nothing. This is in the growth that favours n-type doping most, with chemical potentials, counted from the elements at 0 K, of 0.00 eV for Ag, −2.11 eV for Al and −0.42 eV for Se, in equilibrium with elemental Ag and solid Ag₉AlSe₆ from the Materials Project.", "In that growth, with the Fermi level at the conduction-band bottom, the formation energies, in the order in which the acceptors would pin it, are −0.80 eV for the Ag vacancy (−), −0.74 eV for Ag on Al (2−), −0.41 eV for the Al vacancy (3−), 0.17 eV for the Al vacancy (2−, spin 1/2), 0.12 eV for Ag on Al (−, spin 1/2), 1.68 eV for interstitial Se (2−), 4.10 eV for the Se vacancy (3−, spin 1/2), 2.99 eV for the Se vacancy (2−), 4.94 eV for Ag on Se (3−), 3.71 eV for Ag on Se (2−, spin 1/2), 1.97 eV for interstitial Se (−, spin 1/2), 6.37 eV for Al on Se (3−), 2.14 eV for the Se vacancy (−, spin 1/2), 5.68 eV for Al on Se (2−, spin 1/2), 2.87 eV for Ag on Se (−) and 5.17 eV for Al on Se (−). Around the Ag vacancy (−), its 4 nearest Se (at first 2.66 Å away) move about 0.15 Å inwards.", "Se on Ag (3+), Se on Ag (2+), Se on Al (3+) and Se on Al (2+) are left out, since each doesn't hold that charge here, and takes electrons from the valence band or from distant atoms."]}, "run_times": {"this_property": ["Our DFT code, r²SCAN single point (8 atoms, 75 k-points): 19 s on 4 vCPUs (Intel Xeon).", "Our DFT code, HSE06 single point with band energies (8 atoms, 75 k-points, bands at 2 k-points): 33 s on 16 vCPUs (Intel Xeon).", "Our DFT code, r²SCAN single point with band energies (8 atoms, 5×5×5 k-mesh, bands at 4 k-points): 10 s on 4 vCPUs (Intel Xeon).", "Our DFT code, r²SCAN DFPT Γ-point phonons, permittivity and Born charges with their ground state (8 atoms, 75 k-points, 672-point k-mesh for the field's response in a reduced basis): 12 min on 16 vCPUs (Intel Xeon).", "pydefect, finite-size charge corrections, 84 runs: 2 to 4 s each on 4 vCPUs, summing to 3.5 min.", "Its runs, timed or not, include those on the perfect crystal, and any on an element, but not those behind its hull of competing phases."]}}